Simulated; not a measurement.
{"formula": "MnCo6In5", "space_group": "Cmmm", "property": "magnetic ground state among collinear orders", "method": {"name": "r²SCAN", "program": "dft", "known_error": "On metals of V to Ni other than oxides and halides in our tests, it told rightly whether a magnet has a net moment or is an antiferromagnet in 82 of 96, made strong magnets' net moments 14% too large on average, and gave moments to 13 of 22 that have no magnetic order. Its competing phases and elements may have used any of our builds. Put on one zero, their energies agreed within 0.13 meV per atom in nine of ten, but about one magnetic run in fifty ended in another state."}, "notes": ["The moments are spins alone, and a site's is that within a sphere whose radius is about 0.4 of its atom's shortest bond.", "A label such as Co1 counts that element's sites, in the structure's order.", "r²SCAN puts the magnetic metals Cr, Fe and Co too low in energy beside many of their compounds, so one that has been made can seem unstable, most of all where that element is among its competing phases.", "Plain r²SCAN's moments in the antiferromagnetic metals that we tested were about right where the measured ones are large, but 1 to 2 μB too high where those are about 2 μB or less. Plain r²SCAN also gives moments, small or large, to many metals that have no magnetic order."], "caution": "Some of these results are doubtful; see the notes after them.", "values": {"magnetic_order": "antiferromagnetic", "kind_of_order_is_decided_in_this_method": false, "net_moment_μB_per_formula_unit": 0.0, "site_moments_μB": {"Mn": [3.73, -3.73], "Co1": [1.3, -1.3], "Co2": [1.28, -1.28]}, "list_of_orders": [{"order": "the ground state's order (spins opposed in none of the Co2–Mn pairs at 2.60 Å, all of the Co1–Co1 pairs at 3.11 Å and all of the Co2–Co2 pairs at 3.13 Å)", "energy_meV_per_magnetic_atom": -19.4}, {"order": "spins opposed in none of the Co2–Mn pairs at 2.60 Å, all of the Co1–Co1 pairs at 3.11 Å and none of the Co2–Co2 pairs at 3.13 Å", "energy_meV_per_magnetic_atom": -14.8}, {"order": "spins opposed in none of the Co2–Mn pairs at 2.60 Å, none of the Co1–Co1 pairs at 3.11 Å and all of the Co2–Co2 pairs at 3.13 Å", "energy_meV_per_magnetic_atom": -13.0}, {"order": "parallel spins", "energy_meV_per_magnetic_atom": 0}, {"order": "spins opposed in all of the Co2–Mn pairs at 2.60 Å, none of the Co1–Co1 pairs at 3.11 Å and all of the Co2–Co2 pairs at 3.13 Å", "energy_meV_per_magnetic_atom": 19.7}]}, "structure": {"cell": {"a": 4.405, "b": 13.22, "c": 6.101}, "sites": [["Mn", "2a", 0, 0, 0], ["Co", "4l", 0, 0.5, 0.2499], ["Co", "8n", 0, 0.1658, 0.2439], ["In", "2d", 0, 0, 0.5], ["In", "4i", 0, 0.34, 0], ["In", "4j", 0, 0.3334, 0.5]], "relaxed_in": "r²SCAN", "starting_structure": "a guess, made by putting other elements into a known structure and scaling its cell"}, "ground_state": {"method": "r²SCAN", "program": "dft", "energy_above_hull_meV_per_atom": 179}, "notes_on_the_results": {"notes": ["By their coarse meshes of k-points, the list's energies can be several meV off.", "The magnetic order is undecided, since the lowest states are too close to rank with confidence. One of them has a net moment of 5.4 μB per formula unit, and the values are for another. Spins are parallel out to 2.98 Å, and opposed in half of the Co1–Co1 pairs at 3.05 Å and in none of the Co1–Co2 pairs at 3.11 Å.", "This is the lowest state found from 34 collinear starts. The list's distances and energies, per Mn or Co atom, are from rougher runs with fewer k-points, on the structure relaxed from parallel spins. With the two compared states relaxed and with the full k-points, this state lies 24 meV per Mn or Co atom below parallel spins. The list leaves out further states, from −10.0 up."]}}